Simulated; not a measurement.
{"formula": "Cs2AcPu2O7", "space_group": "P1", "property": "magnetic ground state among collinear orders", "method": {"name": "r²SCAN", "program": "dft", "known_error": "On compounds of Ce, Yb and the actinides in our tests, it told rightly whether a magnet has a net moment or is an antiferromagnet in 29 of 41, and gave moments to 30 of 43 that have no magnetic order."}, "notes": ["The moments are spins alone, and a site's is that within a sphere whose radius is about 0.4 of its atom's shortest bond.", "A label such as Pu1 counts that element's sites, in the structure's order.", "The values with spin–orbit coupling rest on a further run, with no atom moved and the spins started along c. All the others leave it out. A small change in an actinide's spin doesn't show that the coupling matters little.", "A partly filled 5f shell has several states in r²SCAN, and a calculation can end in one that is up to 0.1 eV per atom above the lowest, with another gap and another ranking of the magnetic orders. An order of the 5f electrons can distort a crystal far more here than it really does: in our tests it strained a cubic one by 3.5%.", "The moments on plutonium are the spins alone, without the orbital moment, which opposes the spin and is usually as large or larger. The real moments on plutonium, and their order, may be quite different, or they may vanish.", "r²SCAN puts the filled 5f levels of plutonium too high and the empty ones too low, so the real gap may be much wider than r²SCAN's, as it was by 1.5 to 2 eV in our tests of three dioxides.", "With spin–orbit coupling a gap in r²SCAN is usually too narrow, so it needn't be nearer the real one than the gap without."], "caution": "Some of these results are doubtful; see the notes after them.", "structure": {"cell": {"a": 4.392, "b": 4.393, "c": 12.208, "alpha": 100.27, "beta": 100.22, "gamma": 90.02}, "sites": [["Cs", "1a", 0, 0, 0], ["Cs", "1a", 0.3891, 0.3881, 0.7743], ["Ac", "1a", 0.177, 0.1847, 0.3904], ["Pu", "1a", 0.6034, 0.6027, 0.2058], ["Pu", "1a", 0.7946, 0.7905, 0.5719], ["O", "1a", 0.1323, 0.6352, 0.251], ["O", "1a", 0.2849, 0.7818, 0.5459], ["O", "1a", 0.5125, 0.5135, 0.0327], ["O", "1a", 0.6421, 0.1301, 0.2516], ["O", "1a", 0.729, 0.7181, 0.402], ["O", "1a", 0.7964, 0.2792, 0.5458], ["O", "1a", 0.8683, 0.8686, 0.7374]], "relaxed_in": "r²SCAN", "starting_structure": "a calculated one from the Alexandria database"}, "values": {"magnetic_order": "antiferromagnetic", "kind_of_order_is_decided_in_this_method": true, "net_moment_μB_per_formula_unit": 0.0, "site_moments_μB": {"Pu1": [3.3, -3.3], "Pu2": [2.64, -2.64], "O5": [0.1, -0.1], "O7": [0.12, -0.12], "O2": [0.04, -0.04]}, "with_spin_orbit": {"sizes_of_spin_moments_μB": {"Pu": {"from": 2.48, "to": 3.12}}}, "without_it_on_the_same_k_points": {"sizes_of_spin_moments_μB": {"Pu": {"from": 2.65, "to": 3.3}}}}, "ground_state": {"method": "r²SCAN", "program": "dft", "energy_above_hull_meV_per_atom": 23}, "notes_on_the_results": {"notes": ["By their coarse meshes of k-points, the list's energies can be several meV off.", "The crystal's relaxation began in space group I4/mmm with 12 atoms in the primitive cell, and didn't keep that symmetry.", "Spins are parallel out to 4.33 Å, and opposed in half of the Pu1–Pu1 pairs at 4.39 Å and in half of the Pu2–Pu2 pairs at 4.39 Å. The spins form alternating (2 −1 0) layers, 2.0 Å apart. In the usual tetragonal axes of the undistorted crystal, they are (211) layers. The pairs that O bridges at over 140° are Pu–O–Pu at 4.33 Å (174°), all parallel; and Pu–O–Pu at 4.39 Å (152 to 164°), half opposed.", "This is the lowest state found from 19 collinear starts. The list's distances and energies, per Pu, are from rougher runs with fewer k-points, on one structure from earlier in the search, far from the final one. With the two compared states relaxed and with the full k-points, this state lies 19.5 meV per Pu below parallel spins. The list leaves out further states, from +12.6 up.", "The starting structure's symmetry leaves electrons in a partly filled degenerate level, so strains that split it were tried too, and led to this state. Parallel spins weren't found with the same distortion, so the small difference between the two may hold more than a coupling of the spins.", "Spin–orbit coupling, which the search of orders leaves out, splits an f shell's levels by itself, so the real crystal may gain nothing by distorting."]}}